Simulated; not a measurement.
{"formula": "Y4AlBi", "space_group": "F-43m", "property": "magnetic ground state among collinear orders", "method": {"name": "r²SCAN", "program": "dft", "known_error": "On metals with no moment on V to Ni or in an f shell in our tests, it told rightly whether a magnet has a net moment or is an antiferromagnet in 4 of 7, gave moments to 7 of 18 that have no magnetic order, and made weak magnets' moments several times too large. Its competing phases and elements may have used any of our builds. Put on one zero, their energies agreed within 0.13 meV per atom in nine of ten, but about one magnetic run in fifty ended in another state."}, "notes": ["The moments are spins alone, and a site's is that within a sphere whose radius is about 0.4 of its atom's shortest bond.", "A label such as Y1 counts that element's sites, in the structure's order.", "The values with spin–orbit coupling rest on a further run, with no atom moved and the spins started along c. All the others leave it out."], "caution": "Some of these results are doubtful; see the notes after them.", "values": {"magnetic_order": "ferromagnetic", "kind_of_order_is_decided_in_this_method": false, "net_moment_μB_per_formula_unit": 0.67, "magnetisation_T": 0.045, "site_moments_μB": {"Y1": 0.04, "Y2": 0.04, "Y3": 0.1, "Al": 0.05}, "spin_polarisation_at_fermi_level_percent": -37, "with_spin_orbit": {"net_spin_moment_μB_per_formula_unit": 0.82}, "without_it_on_the_same_k_points": {"net_spin_moment_μB_per_formula_unit": 0.82}, "list_of_orders": [{"order": "parallel spins", "energy_meV_per_magnetic_atom": 0}, {"order": "no moments", "energy_meV_per_magnetic_atom": 15.4}]}, "structure": {"cell": {"a": 14.106}, "sites": [["Y", "16e", 0.122, 0.122, 0.122], ["Y", "24f", 0.3032, 0, 0], ["Y", "24g", 0.5638, 0.25, 0.25], ["Al", "16e", 0.9045, 0.9045, 0.9045], ["Bi", "16e", 0.3486, 0.3486, 0.3486]], "relaxed_in": "r²SCAN", "starting_structure": "a calculated one from the Alexandria database"}, "ground_state": {"method": "r²SCAN", "program": "dft", "energy_above_hull_meV_per_atom": 83}, "notes_on_the_results": {"notes": ["By their coarse meshes of k-points, the list's energies can be several meV off.", "The polarisation is averaged over about 0.1 eV, and is negative since it favours the minority spin.", "The magnetic order is undecided, since a rougher run with opposed spins, which are slight within the atomic spheres, ended near or below parallel spins and wasn't followed up. The values are for the lowest of the other states. DFT often gives a metal weak moments that the real one lacks, so this one's may not be real.", "No state is clearly lower than this one, of those found from seven collinear starts. The list's distances and energies, per magnetic atom, are from rougher runs with fewer k-points, on the structure relaxed from parallel spins. With the two compared states relaxed and with the full k-points, the best other state lies 11.6 meV per magnetic atom higher. Most of the moment lies outside the spheres of the atoms that count as magnetic, so these energies aren't couplings between those atoms' spins. One rougher run, whose opposed spins are slight within the atomic spheres, ended 1.9 meV per magnetic atom below parallel spins, and isn't counted among the other states. So parallel spins may lead by less or not at all. The atoms that count as magnetic here are 3/8 of the Y."]}}